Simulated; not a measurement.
{"step": "SiHOC(CF3)(CHC(CF3)(O))* → SiOC(CF3)(CHC(CF3)(O))* + H*", "face": "Ir(211)", "about": "Part of a network of reactions for the thermal atomic layer deposition of Ir on itself. The slab was cut from the crystal at rev-vdW-DF2's lattice (a = 3.859 Å), and is 8.5 Å thick, with its lowest 50% of atoms held. It has (111) terraces three atoms wide, between (100) steps. In rev-vdW-DF2's tests of this slab with Cl, CO and an adatom, a finer k-mesh than the energies' moved an energy of adsorption by up to 0.008 eV (0.4%), a wider cell (where the site was the same) by 0.009 eV (0.5%), and more held layers by 0.02 eV (1.2%), where the percentages are of those energies' mean size.", "method": "Plane-wave PAW DFT in our DFT code. rev-vdW-DF2 made the structures and vibrations, from starts that learned potentials proposed, and r²SCAN+rVV10, optB88-vdW and RPBE are single points on those structures. optB88-vdW is close kin to rev-vdW-DF2, so their agreement shows little, and RPBE has no dispersion, so it binds large fragments too weakly. A star marks what is adsorbed. Each fragment is alone in its cell on a clean face, where a film that grows is crowded and rough. Energies are electronic, with no zero-point energy unless they say so. The slab is Ir120, with its lowest 60 atoms held, in a cell of 1.82 nm² by 25 Å, with a dipole correction. Its k-mesh is 2×2 shifted for structures and 2×2 shifted for energies, which are extrapolated from a Gaussian smearing of 0.2 eV. Each energy had a search for lower electronic states. rev-vdW-DF2's also tested for a magnet, and the other methods have spin only where it found one. Wavenumbers are with the slab held still, so by the reduced mass the stretch of a bond to one of its atoms is too low, by up to about half where that atom is much the lighter. Reactants and products are each at their lowest found, and apart, from runs that aren't among those timed here. Atoms count as bonded within 1.22 times the sum of their covalent radii plus 0.1 Å, and hollows of different stacking aren't told apart.", "search": "The learned potential PET-MAD began 18 scans and 40 guesses with the bonds half made, and refined the lowest, which it also tried at 24 other places. Another learned potential climbed from 32 copies of the lowest tops. DFT tried 2 of the lowest paths, and a lower one may exist. Moves between sites and conformers are taken to be faster than the step. One calculator jumped between all these structures, which is the likely cause of any warning on its trajectory's energy.", "known_errors": ["Against 15 barriers of small molecules on Ru, Rh, Ir and NiAl, derived from measurements (three are those of functionals that match molecular beams, one of them RPBE), the mean absolute error was 0.41 eV (46% of the mean size) in rev-vdW-DF2, 0.50 (55%) in r²SCAN+rVV10, 0.35 (39%) in optB88-vdW and 0.16 (18%) in RPBE. On average rev-vdW-DF2 put the 7 from the gas 0.56 eV (77%) too low, the 5 splittings on the surface 0.29 eV (31%) too low and the 3 recombinations 0.28 eV (22%) too high. In rev-vdW-DF2, 29 differences between them of over 0.2 eV (0.87 on average) were 58% off, and 86% had the right sign. So rev-vdW-DF2 missed our pass mark (0.2 eV and 25%, with differences under 50% off and 85% right in sign). RPBE met it. Trends between faces are barely tested. No measured case had a halogen, a precursor or a large ligand, or was on Mo or a silicide.", "A random 162 steps were searched again on PET-MAD alone, about three times as hard and from another seed. In rev-vdW-DF2 its top was over 0.1 eV lower (about 14% of a typical barrier) in 24, and that much higher in 11. Only 10 of the lower ones were converged saddles that lead to the products, and those were at most 0.5 eV lower.", "As a test of the program alone, VASP made r²SCAN+rVV10 single points on the same structures for 1099 steps of smaller fragments without spin. Its barriers differed from our DFT code's by a mean 0.004 eV (0.6% of their mean size), and by at most 0.03."], "outcome": "The top is a saddle that was converged on DFT's forces, with a negative curvature along its mode. DFT relaxations from its two sides gave the structures before and after it. Those could stop at 0.05 eV/Å, so either may be a shelf and no true minimum. The saddle's mode hardly changes the reacting Si–H distance, so it's mainly another motion, such as a turn, a slide or an approach to the slab.", "top_above_the_reactants_eV": {"rev-vdW-DF2": 0.0, "r²SCAN+rVV10": 0.0, "optB88-vdW": 0.0, "RPBE": 0.0, "range": "0.00 eV, of values near zero (0.00 eV without RPBE)"}, "reaction_energy_eV": {"rev-vdW-DF2": -1.17, "r²SCAN+rVV10": -1.33, "optB88-vdW": -1.11, "RPBE": -1.21, "range": "0.22 eV, 18% of their mean size (0.22 eV without RPBE)", "signs": "agree"}, "rates": {"about": "By transition-state theory, at kT/h over the highest in free energy of the top and the two sides, with no tunnelling, diffusion or count of equivalent paths. Where two fragments meet, a constant is per site, and is to be multiplied by both coverages. The adsorbate's atoms vibrate harmonically on a rigid slab, with imaginary modes and those under 50 cm⁻¹ raised to that, which understates the entropy of what is loosely bound.", "°C": [200, 300, 400], "forward": {"rev-vdW-DF2_zero_point_change_to_the_top_eV": -0.01, "rev-vdW-DF2_prefactor_over_the_top_at_300_°C_per_s": "2.0e+12", "log10_rate_constant_per_s": {"rev-vdW-DF2": [12.4, 12.4, 12.4], "r²SCAN+rVV10": [12.4, 12.4, 12.4], "optB88-vdW": [12.4, 12.4, 12.4], "RPBE": [12.5, 12.4, 12.4], "range": [0.1, 0.0, 0.0], "range_without_RPBE": [0.0, 0.0, 0.0]}}, "backward": {"rev-vdW-DF2_zero_point_change_to_the_top_eV": -0.01, "rev-vdW-DF2_prefactor_over_the_top_at_300_°C_per_s": "6.9e+12", "log10_rate_constant_per_s": {"rev-vdW-DF2": [0.3, 2.6, 4.1], "r²SCAN+rVV10": [-1.4, 1.2, 2.9], "optB88-vdW": [1.0, 3.1, 4.6], "RPBE": [0.0, 2.3, 3.9], "range": [2.4, 1.9, 1.7], "range_without_RPBE": [2.4, 1.9, 1.7]}}}, "in_rev-vdW-DF2": {"apart": {"SiHOC(CF3)(CHC(CF3)(O))*": "O to 1 Ir (×2); C to 1 Ir (×3); Si to 5 Ir", "H*": "H to 2 Ir", "SiOC(CF3)(CHC(CF3)(O))*": "O to 1 Ir; C to 1 Ir (×3); Si to 5 Ir"}, "along_the_path": {"before": {"eV_against_the_top_on_the_structures_mesh": 0.0, "parting_Si7–H8_Å": 1.51, "bonded": "O to 1 Ir (×2); C to 1 Ir (×3); Si to 5 Ir"}, "top": {"eV_against_the_top_on_the_structures_mesh": 0.0, "parting_Si7–H8_Å": 1.52, "bonded": "O to 1 Ir (×2); C to 1 Ir (×3); Si to 5 Ir"}, "after": {"eV_against_the_top_on_the_structures_mesh": -1.08, "parting_Si7–H8_Å": 3.38, "bonded": "O to 1 Ir; C to 1 Ir (×3); Si to 5 Ir; H to 2 Ir"}}, "at_the_top": {"bonds_to_the_slab_Å": {"O1–Ir(s)": [1.98], "C2–Ir(s)": [2.23], "C3–Ir(s)": [2.13], "C5–Ir(s)": [2.16], "O6–Ir(s)": [2.35], "Si7–Ir(s)": [2.45, 2.5, 2.51, 2.64, 2.93]}, "own_bonds_Å": {"O1–C2": 1.35, "C2–C3": 1.44, "C3–C5": 1.52, "C5–O6": 1.46, "O6–Si7": 1.78, "Si7–H8": 1.52, "C5–C9": 1.54, "C9–F10": 1.34, "C9–F11": 1.36, "C9–F12": 1.36, "C2–C13": 1.53, "C13–F14": 1.35, "C13–F15": 1.35, "C13–F16": 1.35}, "bader_charge_e": -0.17, "bader_charges_e": {"O1": -0.94, "C2": 0.55, "C3": -0.08, "C5": 0.35, "O6": -1.2, "Si7": 1.87, "C9": 1.75, "F10": -0.63, "F11": -0.65, "F12": -0.61, "C13": 1.77, "F14": -0.61, "F15": -0.63, "F16": -0.63}, "work_function_eV": {"clean": 5.53, "with_it": 5.77}, "d_band_centre_of_the_bonded_atoms_when_clean_eV": -2.08, "largest_move_of_a_slab_atom_Å": 0.14, "wavenumbers_cm-1": "35 46 49 54 62 83 110 142 166 190 203 224 238 251 279 286 316 382 394 443 462 474 510 520 524 548 578 614 638 669 691 714 794 823 888 905 976 1057 1063 1082 1111 1121 1181 1198 1254 1373 1958 3044", "structure_Å": "O1 0.00 0.00 1.98; C2 -0.26 1.32 2.06; C3 -1.56 1.91 1.89; H4 -1.75 2.82 2.46; C5 -2.84 1.23 1.41; O6 -3.76 2.36 1.34; Si7 -5.42 2.53 0.73; H8 -5.90 3.26 1.97; C9 -3.40 0.24 2.45; F10 -2.67 -0.89 2.51; F11 -4.69 -0.10 2.20; F12 -3.38 0.80 3.69; C13 0.75 2.04 2.96; F14 0.65 1.57 4.23; F15 0.55 3.38 3.00; F16 2.02 1.81 2.54; Ir(s) 0.01 -0.45 0.05; Ir(s) -0.54 2.28 0.06; Ir(s) -2.45 0.50 -0.58; Ir(s) -2.95 3.20 -0.70; Ir(s) -5.41 4.06 -1.25; Ir(s) -4.87 1.35 -1.42; Ir(s) -7.73 3.61 0.03; Ir(s) -7.12 0.92 0.01"}}, "notes": ["Whatever has over nine atoms other than H is in a wider cell than the rest. Each energy is taken against its own cell's clean slab."], "doubts": ["Some of these results are doubtful; see the notes after them."], "notes_on_the_results": {"doubts": ["On a rigid slab the saddle has no imaginary mode, so its lowest one is left out of the rates."]}, "run_times": ["a search for a fragment's poses with the learned potential PET-MAD (136 atoms): 1,552 s on 16 vCPUs (AMD EPYC).", "a search for a step's saddles with the learned potential PET-MAD (136 atoms): 2,129 s on 16 vCPUs (AMD EPYC).", "rev-vdW-DF2 search for a saddle and its ends in our DFT code, with the learned potential PET-MAD choosing the steps (136 atoms): 2,802 s on 16 vCPUs (Intel Xeon).", "rev-vdW-DF2 relaxation of a slab in our DFT code (120 atoms): 117 s on 16 vCPUs (AMD EPYC).", "rev-vdW-DF2 single point on a slab in our DFT code, with a search for lower electronic states, 3 runs (120 to 136 atoms): 74 to 692 s each on 16 vCPUs (AMD EPYC).", "r²SCAN+rVV10 single point on a slab in our DFT code, with a search for lower electronic states, 2 runs (120 to 136 atoms): 294 to 409 s each on 16 vCPUs (AMD EPYC, Intel Xeon).", "optB88-vdW single point on a slab in our DFT code, with a search for lower electronic states, 2 runs (120 to 136 atoms): 106 to 113 s each on 16 vCPUs (AMD EPYC).", "RPBE single point on a slab in our DFT code, with a search for lower electronic states, 2 runs (120 to 136 atoms): 77 to 81 s each on 16 vCPUs (AMD EPYC).", "searches for saddles and their ends with a learned potential, and not DFT (136 atoms): 38 s on one shared H100.", "rev-vdW-DF2 force constants of an adsorbate by finite differences in our DFT code, 3 runs (136 atoms): 1,501 to 4,817 s each on 16 vCPUs (AMD EPYC, Intel Xeon)."]}